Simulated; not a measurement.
{"formula": "LiCaGaN2", "space_group": "P2_1/c", "property": "phonon spectrum", "method": {"name": "harmonic phonons by finite displacements in r²SCAN", "program": "The DFT code for the forces and phonopy 4.13 for the interpolation, with our own scripts for the force constants and sums", "known_error": "In our tests of r²SCAN on insulators without moments, the highest optical frequency at Γ, without any longitudinal shift, was typically 1.3% from the measured one (91 crystals) and the entropy at 298 K 1.2% (62), with nine in ten within about 6 and 4%, but one soft polar mode was 30% too low."}, "notes": ["The force constants are from frozen waves at 8 distinct wavevectors, on a superlattice that is at least 11 Å across.", "The LO–TO splitting is from Born charges and ε∞ found by perturbation theory with r²SCAN.", "The optical frequencies at Γ are without the shift of the longitudinal modes.", "The sums over the modes are given whether or not the crystal survives to each temperature, and leave out anharmonicity and thermal expansion.", "An instability between the calculated wavevectors could be missed, as could a weak one to a uniform strain.", "The Debye temperature is that of a Debye spectrum with the same mean frequency, and can lie far from the usual one, which rests on the sound waves.", "The dispersion's lines are in the reciprocal axes of the conventional cell, and run from Γ up to the wave that doubles the primitive cell. A point with * is interpolated, which is least sure for the lowest branches, and can make a real mode imaginary. At ζ = 0 the longitudinal modes have their shift for that direction.", "Wavevectors q are in the reciprocal axes of the conventional cell.", "The remaining notes are on the crystal's structure and ground state.", "The gap in r²SCAN is typically 20 to 30% too narrow, by our tests."], "values": {"has_imaginary_modes": false, "highest_frequency_cm-1": 684, "optical_frequencies_at_gamma_cm-1": [122, 133, 154, 164, 164, 179, 179, 182, 191, 199, 200, 215, 225, 230, 236, 248, 256, 291, 299, 314, 316, 322, 334, 336, 342, 365, 368, 376, 385, 393, 401, 407, 409, 420, 439, 446, 467, 468, 472, 489, 496, 496, 499, 506, 506, 521, 524, 529, 535, 542, 547, 547, 556, 602, 607, 625, 629], "highest_longitudinal_frequency_at_gamma_cm-1": 684, "frequencies_at_zone_boundary_cm-1": {"q = (0, 1/2, 0)": [92, 92, 120, 120, 140, 140, 157, 157, 161, 161, 189, 189, 196, 196, 210, 210, 252, 252, 264, 264, 276, 276, 302, 302, 324, 324, 350, 350, 367, 367, 400, 400, 403, 403, 418, 418, 431, 431, 463, 463, 473, 473, 487, 487, 503, 503, 508, 508, 516, 516, 534, 534, 575, 575, 579, 579, 591, 591, 658, 658], "q = (1/2, 1/2, 0)": [113, 113, 141, 141, 150, 150, 169, 169, 171, 171, 183, 183, 190, 190, 214, 214, 246, 246, 262, 262, 272, 272, 292, 292, 309, 309, 334, 334, 370, 370, 393, 393, 404, 404, 425, 425, 433, 433, 461, 461, 471, 471, 489, 489, 503, 503, 520, 520, 520, 520, 540, 540, 554, 554, 582, 582, 626, 626, 639, 639], "q = (1/2, 0, 0)": [114, 118, 130, 133, 142, 153, 153, 157, 164, 176, 178, 178, 203, 214, 225, 227, 228, 236, 247, 256, 270, 281, 283, 302, 316, 326, 335, 345, 351, 369, 384, 400, 401, 406, 407, 413, 428, 438, 445, 468, 472, 472, 494, 497, 504, 515, 519, 520, 521, 525, 530, 537, 547, 550, 563, 591, 619, 623, 630, 653], "q = (0, 1/2, 1/2)": [115, 115, 144, 144, 152, 152, 169, 169, 172, 172, 176, 176, 193, 193, 210, 210, 242, 242, 255, 255, 273, 273, 296, 296, 321, 321, 360, 360, 368, 368, 381, 381, 400, 400, 418, 418, 439, 439, 458, 458, 478, 478, 484, 484, 501, 501, 505, 505, 522, 522, 532, 532, 568, 568, 570, 570, 605, 605, 665, 665], "q = (0, 0, 1/2)": [118, 118, 126, 126, 148, 148, 155, 155, 170, 170, 185, 185, 192, 192, 220, 220, 237, 237, 244, 244, 277, 277, 298, 298, 333, 333, 352, 352, 370, 370, 380, 380, 398, 398, 416, 416, 438, 438, 469, 469, 475, 475, 488, 488, 496, 496, 500, 500, 509, 509, 536, 536, 566, 566, 572, 572, 607, 607, 664, 664], "q = (1/2, 0, 1/2)": [122, 122, 133, 133, 145, 145, 157, 157, 169, 169, 179, 179, 203, 203, 229, 229, 231, 231, 239, 239, 267, 267, 309, 309, 314, 314, 349, 349, 361, 361, 375, 375, 403, 403, 416, 416, 429, 429, 458, 458, 482, 482, 492, 492, 499, 499, 505, 505, 518, 518, 533, 533, 554, 554, 580, 580, 624, 624, 650, 650], "q = (1/2, 1/2, 1/2)": [134, 134, 141, 141, 143, 143, 161, 161, 163, 163, 183, 183, 188, 188, 217, 217, 242, 242, 255, 255, 281, 281, 293, 293, 310, 310, 347, 347, 364, 364, 388, 388, 394, 394, 416, 416, 440, 440, 459, 459, 485, 485, 486, 486, 495, 495, 517, 517, 519, 519, 520, 520, 560, 560, 585, 585, 633, 633, 642, 642]}, "dispersion_cm-1": {"(ζ, 0, 0)": {"ζ = 0": [0, 0, 0, 122, 133, 154, 164, 164, 179, 179, 182, 191, 200, 210, 215, 225, 230, 236, 248, 256, 291, 299, 314, 316, 334, 336, 342, 350, 365, 375, 376, 393, 401, 405, 407, 420, 439, 445, 446, 467, 468, 474, 489, 496, 496, 506, 506, 518, 524, 527, 529, 535, 542, 547, 556, 602, 605, 625, 629, 659], "ζ = 1/4*": [68, 69, 105, 130, 136, 154, 158, 166, 166, 174, 180, 184, 203, 213, 221, 229, 231, 232, 237, 271, 279, 290, 295, 309, 332, 335, 339, 342, 357, 369, 383, 396, 397, 406, 411, 424, 426, 440, 446, 467, 469, 472, 496, 497, 500, 508, 514, 519, 523, 526, 529, 538, 543, 548, 560, 595, 616, 622, 630, 657], "ζ = 1/2": [114, 118, 130, 133, 142, 153, 153, 157, 164, 176, 178, 178, 203, 214, 225, 227, 228, 236, 247, 256, 270, 281, 283, 302, 316, 326, 335, 345, 351, 369, 384, 400, 401, 406, 407, 413, 428, 438, 445, 468, 472, 472, 494, 497, 504, 515, 519, 520, 521, 525, 530, 537, 547, 550, 563, 591, 619, 623, 630, 653]}, "(0, ζ, 0)": {"ζ = 0": [0, 0, 0, 122, 139, 154, 164, 164, 179, 179, 183, 191, 199, 203, 215, 225, 236, 237, 249, 256, 291, 299, 314, 316, 322, 334, 336, 342, 367, 368, 376, 385, 401, 407, 409, 420, 435, 439, 448, 468, 472, 485, 489, 496, 499, 504, 506, 521, 524, 524, 529, 542, 547, 547, 556, 602, 604, 607, 629, 673], "ζ = 1/4*": [52, 63, 84, 117, 141, 152, 161, 161, 170, 174, 183, 191, 194, 198, 218, 219, 241, 251, 252, 257, 287, 293, 294, 314, 324, 328, 345, 348, 363, 369, 386, 393, 402, 406, 414, 421, 428, 439, 454, 468, 471, 480, 489, 490, 496, 506, 510, 514, 520, 522, 530, 533, 558, 562, 569, 595, 595, 602, 642, 669], "ζ = 1/2": [92, 92, 120, 120, 140, 140, 157, 157, 161, 161, 189, 189, 196, 196, 210, 210, 252, 252, 264, 264, 276, 276, 302, 302, 324, 324, 350, 350, 367, 367, 400, 400, 403, 403, 418, 418, 431, 431, 463, 463, 473, 473, 487, 487, 503, 503, 508, 508, 516, 516, 534, 534, 575, 575, 579, 579, 591, 591, 658, 658]}, "(0, 0, ζ)": {"ζ = 0": [0, 0, 0, 122, 133, 154, 164, 164, 179, 179, 182, 195, 200, 208, 215, 225, 230, 236, 248, 256, 291, 299, 315, 316, 326, 334, 336, 342, 365, 369, 376, 393, 398, 401, 407, 420, 439, 441, 445, 467, 468, 482, 489, 496, 496, 506, 506, 514, 524, 529, 535, 540, 542, 547, 556, 580, 602, 625, 629, 683], "ζ = 1/4*": [66, 67, 100, 135, 136, 154, 156, 166, 166, 173, 184, 193, 196, 205, 208, 221, 227, 238, 244, 265, 286, 290, 298, 313, 327, 335, 344, 350, 368, 369, 382, 386, 390, 406, 408, 415, 434, 447, 460, 463, 474, 479, 487, 489, 497, 498, 501, 509, 514, 522, 537, 540, 547, 557, 570, 579, 600, 615, 645, 678], "ζ = 1/2": [118, 118, 126, 126, 148, 148, 155, 155, 170, 170, 185, 185, 192, 192, 220, 220, 237, 237, 244, 244, 277, 277, 298, 298, 333, 333, 352, 352, 370, 370, 380, 380, 398, 398, 416, 416, 438, 438, 469, 469, 475, 475, 488, 488, 496, 496, 500, 500, 509, 509, 536, 536, 566, 566, 572, 572, 607, 607, 664, 664]}}, "density_of_states": {"bin_width_cm-1": 40, "percent_of_modes": [0, 1, 2, 9, 10, 7, 7, 6, 5, 8, 8, 7, 12, 8, 4, 4, 3, 0]}, "mean_frequency_cm-1": 365, "mean_frequency_by_element_cm-1": {"Li": 445, "Ca": 228, "Ga": 227, "N": 462}, "debye_temperature_of_the_mean_frequency_K": 700, "widest_gap_cm-1": 0, "zero_point_energy_meV_per_atom": 67.8, "vibrational_free_energy_meV_per_atom": {"50 K": 68, "100 K": 67, "200 K": 60, "298 K": 46, "600 K": -33, "1000 K": -193}, "vibrational_entropy_J_per_K_mol_atoms": {"50 K": 0.5, "100 K": 3.1, "200 K": 10.3, "298 K": 17.1, "600 K": 32.1, "1000 K": 44.3}, "isochoric_heat_capacity_J_per_K_mol_atoms": {"50 K": 1.7, "100 K": 6.4, "200 K": 14.6, "298 K": 19.0, "600 K": 23.2, "1000 K": 24.3}, "isochoric_specific_heat_at_298_K_J_per_g_K": 0.657, "mean_on_site_force_constant_N_per_m": {"Li": 86, "Ca": 140, "Ga": 266, "N": 188}, "rms_displacement_along_one_axis_at_298_K_Å": {"Li": 0.099, "Ca": 0.074, "Ga": 0.063, "N": 0.07}, "rms_displacement_along_one_axis_at_0_K_Å": {"Li": 0.078, "Ca": 0.046, "Ga": 0.036, "N": 0.054}, "rms_displacement_by_axis_at_298_K_Å": {"Li": {"a": 0.093, "b": 0.109, "c": 0.094}, "Ca": {"a": 0.078, "b": 0.073, "c": 0.07}, "Ga": {"a": 0.061, "b": 0.063, "c": 0.064}, "N": {"a": 0.07, "b": 0.071, "c": 0.07}}}, "structure": {"cell": {"a": 5.77, "b": 6.909, "c": 5.876, "beta": 90.04}, "sites": [["Li", "4e", 0.1317, 0.105, 0.0895], ["Ca", "4e", 0.4778, 0.1269, 0.7573], ["Ga", "4e", 0.1237, 0.6402, 0.0786], ["N", "4e", 0.2209, 0.1111, 0.4299], ["N", "4e", 0.2392, 0.638, 0.402]], "relaxed_in": "r²SCAN", "starting_structure": "a calculated one from the Materials Project"}, "ground_state": {"method": "r²SCAN", "program": "dft", "energy_above_hull_meV_per_atom": 0, "magnetic_order": "none"}, "notes_on_the_results": {"notes": ["The zone's boundary is listed only where a wave doubles the cell. The softest mode there has 53% of its kinetic energy on Ga, 31% on Ca and 11% on N.", "The spectrum has no gap wider than 6 cm⁻¹."]}, "run_times": {"this_property": ["r²SCAN single point, 33 runs (20 atoms, 64 k-points): 23 to 29 s each on 4 vCPUs (AMD EPYC), summing to 14 min.", "r²SCAN single point, 106 runs (40 atoms, 32 k-points): 14 to 21 s each on 16 vCPUs (AMD EPYC), summing to 31 min.", "r²SCAN DFPT permittivity and Born charges with their ground state (20 atoms, 72 k-points, further k-points of its own for the field's response): 23 s on 16 vCPUs (AMD EPYC).", "phonopy, phonon spectrum and thermal properties from given force constants (20 atoms): 6 s on 4 vCPUs (AMD EPYC).", "phonopy, phonon density of states from given force constants (20 atoms): 3 s on 4 vCPUs (AMD EPYC).", "phonopy, phonon dispersion from given force constants (20 atoms): 2 s on 4 vCPUs (AMD EPYC).", "Together these used 9.2 vCPU-hours."]}}